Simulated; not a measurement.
{"formula": "LaHCl2", "space_group": "R3m", "property": "band gap", "method": {"name": "HSE06, without phonons or spin–orbit coupling, but for the values that name the coupling", "program": "dft"}, "notes": ["Coordinates of k are in the reciprocal axes of the conventional cell."], "structure": {"cell": {"a": 4.036, "c": 19.238}, "sites": [["La", "3a", 0, 0, 0], ["H", "3a", 0, 0, 0.3334], ["Cl", "3a", 0, 0, 0.5745], ["Cl", "3a", 0, 0, 0.759]], "relaxed_in": "r²SCAN+rVV10", "starting_structure": "a calculated one from the Alexandria database"}, "values": {"band_gap_eV": 5.63, "gap_type": "direct", "valence_top_at": "zone-boundary point k = (0, 0, 1.5)", "conduction_bottom_at": "zone-boundary point k = (0, 0, 1.5)", "least_direct_gap_eV": 5.63, "band_gap_with_spin_orbit_eV": 5.62}, "ground_state": {"method": "r²SCAN+rVV10", "program": "dft", "energy_above_hull_meV_per_atom": 0, "band_gap_eV": 4.67, "magnetic_order": "none"}, "notes_on_the_results": {"notes": ["The gap with spin–orbit coupling is HSE06's, less the 0.01 eV that the coupling takes from the gap in r²SCAN on this structure."], "on_the_method": {"known_error": "In our tests on ten ionic halides to which it gave 4 to 6 eV, HSE06 was 1.1 to 2.6 eV narrower than the measured band gap."}}, "run_times": {"this_property": ["HSE06 single point with band energies (4 atoms, 64 k-points, bands at 7 k-points): 10 s on 16 vCPUs (Intel Xeon).", "r²SCAN single point, 2 runs (4 atoms): 5 s (108 k-points) and 7 s (500 k-points) on 4 vCPUs (Intel Xeon).", "r²SCAN single point with band energies, 3 runs (4 atoms, 108 k-points): from 6 s (bands at 37 k-points) to 9 s (bands at 92 k-points) on 4 vCPUs (Intel Xeon), summing to 22 s.", "r²SCAN+SOC single point with band energies (4 atoms, 108 k-points, with a search for the band edges over many further k-points): 7 s on 16 vCPUs (Intel Xeon).", "Together these used 6.8 vCPU-minutes.", "Of these, the runs added for a study of the band edges with spin–orbit coupling (methods run: r²SCAN, r²SCAN+SOC) used 4.1 vCPU-minutes.", "A calculation may also rest on runs that weren't added for it."]}}